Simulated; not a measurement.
{"formula": "Li(O2)4", "space_group": "R-3m", "property": "band gap", "method": {"name": "HSE06, without phonons or spin–orbit coupling", "program": "dft", "known_error": "In our tests HSE06 and r²SCAN disagreed on which magnets are half-metals, as on Co₂MnSi and Co₂FeSi, and we have no test of one spin's gap against measurement."}, "notes": ["HSE06 exaggerates a metal's splitting of the spins, and can make a half-metal of one that really has no such gap, or no moments.", "The calculation keeps the crystal's symmetry, so it could miss a gap that needs orbitals or charges to order, or atoms to pair.", "The remaining notes are on the crystal's structure and ground state.", "r²SCAN+rVV10 can give a metal moments that are too large, or that the real one lacks, and can choose the wrong order."], "caution": "The crystal's structure or ground state is in some doubt; see the notes after the results.", "values": {"band_gap_eV": 0.0, "gap_of_one_spin_eV": 4.04, "sizes_of_the_largest_moments_within_atomic_spheres_μB": {"O": 0.54}}, "structure": {"cell": {"a": 5.662, "c": 11.28}, "sites": [["Li", "3a", 0, 0, 0], ["O", "6c", 0, 0, 0.4467], ["O", "18h", 0.1653, 0.8347, 0.7784]], "relaxed_in": "r²SCAN+rVV10", "starting_structure": "a calculated one from the Materials Project"}, "ground_state": {"method": "r²SCAN+rVV10", "program": "dft", "energy_above_hull_meV_per_atom": 44, "band_gap_eV": 0.0, "magnetic_order": "ferrimagnetic", "kind_of_order_is_decided_in_this_method": false}, "notes_on_the_results": {"notes": ["The bands touch, cross or nearly do, so any gap is under 0.05 eV.", "The band edges aren't followed once the gap has closed, so how far the bands overlap or have crossed is unknown.", "It is a half-metal in HSE06: the majority spin has a gap of 4.04 eV, with the Fermi level about 2.3 eV above the gap's lower edge.", "In r²SCAN+rVV10 it is a half-metal too.", "The remaining notes are on the crystal's structure and ground state.", "The crystal's relaxation began in space group P1 with 9 atoms in the primitive cell, and ended within 0.03 Å of the higher symmetry of space group R-3m.", "The crystal's strongest bonds, judged by their lengths, formed chains before its relaxation, and now form a three-dimensional network.", "Learned potentials relaxed some other structures of this formula and put them higher, and DFT didn't calculate them, so one may still be lower.", "The magnetic order is undecided, since the lowest states are too close to rank with confidence.", "The crystal's O₂ or O₃ groups have unpaired electrons, which r²SCAN+rVV10 spreads into a band. The superoxides of K, Rb and Cs are really insulators (Kováčik et al., 2012, arXiv:1206.1423), and this crystal may well be one too."]}, "run_times": {"this_property": ["HSE06 single point with band energies (9 atoms, 150 k-points, bands at 8 k-points, spin-polarised): 31 s on 16 vCPUs (AMD EPYC)."]}}